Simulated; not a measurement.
{"formula": "NaZn2(SeO3)2(OH)", "space_group": "Pnma", "property": "band gap", "method": {"name": "HSE06, without phonons or spin–orbit coupling, but for the values that name the coupling", "program": "dft", "known_error": "In our tests on crystals other than halides to which it gave 4 to 6 eV, HSE06 missed 14 measured band gaps by 0.4 eV on average, nearly always too narrow, and 28 edges of absorption by as much, either way."}, "values": {"band_gap_eV": 5.69, "gap_type": "direct", "valence_top_at": "Γ", "conduction_bottom_at": "Γ", "least_direct_gap_eV": 5.69, "band_gap_with_spin_orbit_eV": 5.69}, "structure": {"cell": {"a": 13.287, "b": 6.055, "c": 8.333}, "sites": [["Na", "4c", 0.2494, 0.25, 0.1269], ["Zn", "4a", 0, 0, 0], ["Zn", "4c", 0.3877, 0.25, 0.7874], ["H", "4c", 0.3417, 0.25, 0.4707], ["Se", "4c", 0.0269, 0.25, 0.3822], ["Se", "4c", 0.1707, 0.25, 0.774], ["O", "4c", 0.1096, 0.25, 0.9578], ["O", "4c", 0.4013, 0.25, 0.5369], ["O", "4c", 0.4113, 0.25, 0.0314], ["O", "8d", 0.0174, 0.0304, 0.2532], ["O", "8d", 0.245, 0.5417, 0.302]], "relaxed_in": "r²SCAN", "starting_structure": "a measured one from the Crystallography Open Database"}, "ground_state": {"method": "r²SCAN", "program": "dft", "energy_above_hull_meV_per_atom": 0, "band_gap_eV": 4.56, "magnetic_order": "none"}, "notes_on_the_results": {"notes": ["Spin–orbit coupling doesn't change the gap in r²SCAN on this structure, and so is taken not to change HSE06's."]}, "run_times": {"this_property": ["HSE06 single point with band energies (52 atoms, 12 k-points, bands at 7 k-points): 43 s on 32 vCPUs (AMD EPYC).", "r²SCAN+SOC single point with band energies (52 atoms, 18 k-points, with a search for the band edges over many further k-points): 55 s on 16 vCPUs (AMD EPYC).", "Together these used 38 vCPU-minutes.", "Of these, the runs added for a study of the band edges with spin–orbit coupling (methods run: r²SCAN+SOC) used 15 vCPU-minutes.", "A calculation may also rest on runs that weren't added for it."]}}